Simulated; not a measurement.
{"formula": "Hf6Fe5Zn", "space_group": "Immm", "property": "Bader charges", "method": {"name": "r²SCAN, with Bader's analysis of the density", "program": "our DFT code", "known_error": "In our tests on over 100 crystals, our DFT code's and VASP's mean charges of an element differed by 0.01 e in the median, and by about 0.3 e at most, in perchlorates, where our DFT code's match a calculation with all the electrons."}, "notes": ["Sites are numbered by element in the order of the structure's list, and are given only where an element's atoms differ by 0.05 e or more.", "A Bader charge is not an oxidation state: in a salt it's usually smaller, and in an alloy it also counts how the atoms share the space.", "Our own script averages the atoms' charges, and gives any maximum of the density on a bond between two like atoms of a non-metal or metalloid to those atoms.", "Electrons between the atoms, as in an electride, count as an atom's unless the density has a maximum there.", "The values leave out spin–orbit coupling.", "The remaining notes are on the crystal's structure and ground state.", "r²SCAN puts the magnetic metals Cr, Fe and Co too low in energy beside many of their compounds, so one that has been made can seem unstable, most of all where that element is among its competing phases.", "r²SCAN can give a metal moments that are too large, or that the real one lacks, and can choose the wrong order."], "values": {"mean_charges_e": {"Hf": 1.26, "Fe": -1.32, "Zn": -0.94}, "charges_of_unlike_sites_e": {"Fe1": -1.34, "Fe2": -1.28, "Fe3": -1.35}, "mean_basin_volumes_Å3": {"Hf": 14.3, "Fe": 17.6, "Zn": 16.9}}, "structure": {"cell": {"a": 4.501, "b": 6.288, "c": 13.494}, "sites": [["Hf", "4g", 0, 0.2414, 0], ["Hf", "8l", 0, 0.2538, 0.3302], ["Fe", "2b", 0, 0.5, 0.5], ["Fe", "4i", 0, 0, 0.1676], ["Fe", "4j", 0.5, 0, 0.336], ["Zn", "2c", 0.5, 0.5, 0]], "relaxed_in": "r²SCAN", "starting_structure": "a calculated one from the Alexandria database"}, "ground_state": {"method": "r²SCAN", "program": "our DFT code", "energy_above_hull_meV_per_atom": 82, "magnetic_order": "antiferromagnetic"}, "run_times": {"this_property": ["Our DFT code, r²SCAN single point with Bader charges (24 atoms, 240 k-points, spin-polarised): 4.5 min on 16 vCPUs (AMD EPYC)."]}}